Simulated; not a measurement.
{"formula": "Sr2ZrO4", "space_group": "Pbam", "property": "point defect", "of": {"defect": "Li on Sr's site"}, "method": {"name": "HSE06 supercell at one k-point, with the atoms held where r²SCAN left them after a search in PBEsol, and corrected for its size", "program": "VASP 6.6.1, with our DFT code for the band gap and the permittivities, and pydefect 0.10.1 for the correction", "known_error": "Only two deep acceptors' levels were checked, which were 0.06 and 0.13 eV deeper than measured; it binds localised holes less deeply than our study in r²SCAN, by up to 2 eV in the widest gaps."}, "notes": ["Charges from +1 to −1 were calculated, in a supercell of 84 atoms whose images lie 11.8 Å apart. There, at one mean-value k-point, away from Γ, VASP relaxed nine defect structures with PBEsol, and then, with r²SCAN, the best at each charge that the defect held. A relaxation stops, often at its first step in the second functional, once it is predicted to gain under 4 meV more in the first or 8 meV in the second, and that gain is counted. One that runs out of steps may have up to 50 meV left. The size correction (after Kumagai and Oba) uses a static permittivity of 12 to 50 by axis.", "This Li has no valence electron left to give once the defect's charge is −1, so at +1 the further holes are on the host's atoms. Only the nearest neighbours are listed, so longer bonds may be left out.", "The remaining notes are on the crystal's structure and ground state.", "The gap in r²SCAN is typically 20 to 30% too narrow, by our tests."], "caution": "Some of these results are doubtful; see the notes after them.", "values": {"host_band_gap_eV": 5.11, "stable_charges": [1, 0, -1], "transition_levels": [{"charges": "+1/0", "above_valence_band_eV": 0.62, "below_conduction_band_eV": 4.49}, {"charges": "0/-1", "above_valence_band_eV": 0.73, "below_conduction_band_eV": 4.38}]}, "structure": {"cell": {"a": 6.052, "b": 10.252, "c": 3.381}, "sites": [["Sr", "4g", 0.0669, 0.3204, 0], ["Zr", "2b", 0, 0, 0.5], ["O", "4g", 0.2146, 0.0458, 0], ["O", "4h", 0.1322, 0.8139, 0.5]], "relaxed_in": "r²SCAN", "starting_structure": "a calculated one from the Open Quantum Materials Database"}, "ground_state": {"method": "r²SCAN", "program": "our DFT code", "energy_above_hull_meV_per_atom": 30, "magnetic_order": "none"}, "notes_on_the_results": {"notes": ["VASP then ran HSE06 on three of the defect's structures and on the perfect cell, with the atoms held. Those are the states that were stable in r²SCAN or might become so, and the hybrid hasn't tested any other charge. The valence-band top is the perfect cell's highest level, moved by r²SCAN's step from its k-point to the true top, and the gap of 5.1 eV is HSE06's by our DFT code.", "As the Fermi level rises through the gap, the defect's charge goes from +1 to 0, then −1. (+1/0) lies 0.62 eV above the valence-band top and 4.49 eV below the conduction-band bottom. (0/−1) lies 0.73 eV above the valence-band top and 4.38 eV below the conduction-band bottom.", "Counting from the valence-band top, the study from r²SCAN's energies, in the same gap, has (+1/0) unsettled at 0.17 eV; (0/−1) at 1.04 eV. That study's energy at a charge of 0 isn't plain r²SCAN's, whose self-interaction tends to spread a carrier. The trapped hole's energy is taken from its orbital, as calculated in the same structure without that carrier.", "At a charge of −1, it has 5 O at 2.08 to 2.58 Å, where Sr had 7 O at 2.49 to 2.95 Å (of which 2 O are now 3.27 to 3.65 Å away), and lies 0.9 Å off the site. At a charge of 0, with one unpaired electron and 76% of the atoms' spin on one O, it has 5 O at 2.07 to 2.55 Å, where Sr had 7 O at 2.49 to 2.95 Å (of which 2 O are now 3.26 to 3.54 Å away), and lies 0.9 Å off the site. At a charge of +1, it has 6 O at 2.00 to 2.97 Å, where Sr had 7 O at 2.49 to 2.95 Å (of which 1 O is now 2.93 Å away), and lies 0.4 Å off the site, and one O atom has moved 1.1 Å towards the defect's site, and two O have formed a bond of 1.54 Å.", "At a charge of +1, HSE06 leaves a force of 1.0 eV/Å, net of any in the perfect cell, on an atom, so that state might gain up to some tenths of an eV by relaxing. With self-interaction taken out, the study in r²SCAN traps a hole 1.04 eV from the valence-band top, at a charge of 0. Methods can differ by half an eV or more on such a carrier, even on one structure.", "The charge 0 is stable by only 0.05 eV, which is within this method's error, so it may not be stable at all. In the study in r²SCAN, the last hole at a charge of +1 is bound hardly more deeply, if at all, than one that traps itself in the perfect crystal, which gains 0.61 eV with its self-interaction avoided. So it may belong or pass to the host, and that charge may not be stable. HSE06 often makes so wide a gap too narrow, by a few tenths of an eV or, in the widest, by over 2 eV, so levels may lie further from one edge or both than is given, and one just inside the true gap may be missed.", "The remaining notes are on the crystal's structure and ground state.", "Another structure of this formula, one built by analogy in space group P4_2/ncm, lies 15 meV per atom below the crystal."]}, "run_times": {"this_property": ["Our DFT code, r²SCAN single point (14 atoms, 48 k-points): 11 s on 4 vCPUs (AMD EPYC).", "Our DFT code, HSE06 single point with band energies (14 atoms, 30 k-points, bands at 3 k-points): 43 s on 16 vCPUs (AMD EPYC).", "Our DFT code, r²SCAN single point with band energies (14 atoms, 135 k-points, bands at 4 k-points): 17 s on 4 vCPUs (AMD EPYC).", "Our DFT code, r²SCAN DFPT Γ-point phonons, permittivity and Born charges with their ground state (14 atoms, 48 k-points, further k-points of its own for the field's response): 21 s on 16 vCPUs (AMD EPYC).", "pydefect, finite-size charge corrections, 19 runs: 2 to 5 s each on 4 vCPUs, summing to 62 s.", "Its runs, timed or not, include those on the perfect crystal, and the semilocal search for the defect's structures."]}}